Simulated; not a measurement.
{"material": "amorphous SiO₂/largely crystalline HfO₂ with an oxide layer of 75% Be and 25% Ce", "family": "dipole layers between amorphous silica and largely crystalline hafnia", "design": {"dopant": "Be", "codopant": "Ce", "share": 25}, "added_cations_1e14_per_cm2": {"Be": 5.44, "Ce": 1.81}, "method": "Learned potentials made this structure. NEP89 quenched the two films, and PET-MAD relaxed them, and then, with every mass set to 25 u, melted the middle of the stack at 5000 K, held it at 3200 K for 4.5 ps, cooled it to 1400 K in 9 ps and then to 100 K, and relaxed it. r²SCAN at 500 eV (PAW, Γ point, dipole correction) then relaxed it for up to 12 steps, towards 0.12 eV/Å. Atoms tagged 0 stayed where the potentials put them, and those tagged 2 moved as one body. The undoped stacks' and crystalline oxides' values were calculated beforehand in the DFT code, with the same PAW files. A threshold shift is the vacuum step of a blank, which is the same stack with a layer of HfO₂, less this stack's.", "check_against_measurements": "This method missed its check: for six elements, differences between mean shifts were 0.32 V off, where 0.25 was allowed and predicting no change gives 0.44. That supports a large change's direction, and not its size. The other quantities are unchecked. No measured shift was compared for Be. No measured shift was compared for Ce.", "limits": "There is no silicon channel, gate metal or fixed charge, and the layer was put at the interface by hand. The potentials have no explicit long-range electrostatics. PET-MAD's energies favour large dipoles more than r²SCAN's do, so it probably exaggerates differences between layers. The slab's free faces can set its gap. The melt's height is fixed by an assumed volume for each oxide, which the added thickness mostly repeats.", "note": "This is one small glass. Its step scatters from glass to glass by 0.6 to 1.2 V, depending on the layer, so only the mean of many is a prediction. A state's shares are as the DFT code divides it among the atoms, and another division would give other shares.", "zero_of_the_shifts": "The blank only adds HfO₂ to HfO₂, which should shift nothing, yet its vacuum step lies 0.26 ± 0.05 V from that of the stack with no layer, for an unknown cause. So the zero of these shifts is unsure by about that much, and those from the blank were mostly more negative than the measured ones. This layer's mean shift is negative from the blank and positive from the stack with no layer, so the calculation doesn't show which way it moves a threshold.", "threshold_shift_of_all_cells_V": {"mean": -0.1, "standard_error": 0.067, "cells": 124, "mean_from_the_stack_with_no_layer": 0.153}, "r2SCAN": {"vacuum_step_hafnia_less_silica_eV": -1.833, "slab_gap_eV": 1.326, "highest_filled_state_shares": {"O": 0.93, "Si": 0.02, "Hf": 0.0, "Be": 0.03, "Ce": 0.01}, "lowest_empty_state_shares": {"O": 0.05, "Si": 0.0, "Hf": 0.0, "Be": 0.0, "Ce": 0.95}, "threshold_shift_V": 0.21, "largest_force_left_eV_per_angstrom": 0.182, "dopants": {"Be": {"effective_coordination_number": 3.15, "oxygen_bond_angstrom": 1.574, "share_of_its_oxygens_on_Si": 0.56, "share_of_its_oxygens_on_Hf": 0.38}, "Ce": {"effective_coordination_number": 4.58, "oxygen_bond_angstrom": 2.192, "share_of_its_oxygens_on_Si": 0.6, "share_of_its_oxygens_on_Hf": 0.4}}, "Si_O_Si_bridges": 42, "oxygens_on_one_Si": 12, "O_O_bonds": 0}, "structure_from_the_learned_potentials": {"cell_angstrom": [10.5, 10.5, 28.0], "elements": "O Si O Si O O O Si Si Si Si O O O O O O O Si O O O O O O O O Si Si O O O Si Si Si Si O O O O O Si O Si Si O O Si O O O Si Si Si O O Si O O O O O O O O O O Si Si O O Si O O O O Hf O Hf O Hf O O O O O O O Hf O O O O Hf O Hf Hf Hf Hf Hf O O O O O O O O Hf Hf O O O O O O O O Hf Hf O O Hf O Hf O O Hf O Hf O Hf O O Hf O Hf O Hf Hf O Hf O O O O O O Be O Be O O O Be Be Be Ce O O Be Ce", "tags": "111000110111011110001100110111010010110011110001111000000001000001000001122112111111121221121221221122221211112111222112122222222112112122121122111111111111111111", "positions_angstrom": [[7.116, 5.569, 13.172], [0.885, 1.243, 14.491], [6.152, 2.554, 9.697], [8.991, 2.382, 6.367], [5.299, 9.043, 7.266], [9.316, 6.219, 5.281], [1.825, 0.678, 13.19], [8.617, 0.333, 11.57], [4.609, 7.704, 7.849], [1.85, 4.097, 11.414], [5.095, 2.518, 10.962], [1.986, 0.134, 10.536], [9.418, 9.768, 7.628], [10.165, 0.753, 11.7], [6.908, 5.689, 9.682], [3.07, 4.112, 12.415], [4.33, 5.173, 9.536], [3.86, 3.095, 8.154], [1.38, 1.75, 6.726], [6.755, 5.609, 5.273], [9.388, 6.864, 11.927], [4.892, 7.649, 9.416], [10.026, 8.776, 5.28], [5.055, 3.831, 6.014], [5.484, 3.904, 11.778], [8.223, 1.201, 10.262], [8.08, 2.36, 7.72], [5.428, 6.233, 10.059], [9.828, 5.355, 11.451], [0.909, 5.404, 11.712], [10.437, 7.407, 7.478], [7.862, 0.785, 12.909], [5.292, 5.45, 5.947], [2.692, 6.386, 6.298], [2.781, 1.061, 9.464], [8.342, 5.941, 8.906], [6.19, 8.092, 13.556], [9.484, 5.318, 9.846], [0.071, 2.704, 6.639], [8.96, 0.892, 5.662], [2.014, 4.185, 9.779], [1.095, 0.026, 11.867], [0.974, 2.807, 11.691], [9.889, 8.308, 11.405], [9.948, 10.167, 6.13], [8.339, 5.241, 7.466], [8.464, 3.611, 5.448], [7.318, 1.656, 9.005], [8.543, 9.229, 11.456], [0.647, 8.979, 12.199], [7.312, 6.74, 15.465], [4.161, 2.634, 6.632], [5.199, 0.071, 7.781], [8.218, 5.172, 5.847], [0.951, 0.298, 6.127], [2.693, 2.35, 5.96], [10.4, 7.28, 5.847], [2.547, 5.174, 7.391], [3.906, 0.121, 8.759], [10.404, 8.443, 9.857], [8.208, 7.57, 8.747], [5.4, 6.366, 7.314], [3.919, 6.022, 5.263], [6.625, 0.3, 8.488], [1.715, 1.569, 8.289], [3.606, 2.11, 10.431], [4.995, 1.237, 6.655], [9.597, 8.398, 8.478], [3.162, 4.442, 8.718], [3.12, 7.67, 7.192], [1.366, 6.71, 5.446], [5.839, 6.623, 13.086], [8.287, 6.505, 18.977], [1.921, 9.948, 22.732], [1.922, 6.451, 22.737], [10.156, 2.14, 13.986], [4.174, 4.688, 18.482], [1.919, 2.948, 22.733], [6.724, 9.83, 17.295], [0.284, 6.436, 19.086], [4.35, 1.248, 18.635], [2.992, 6.438, 18.872], [0.17, 8.066, 17.084], [5.475, 6.34, 19.015], [0.18, 4.802, 17.032], [4.326, 4.701, 20.723], [9.207, 4.026, 12.219], [9.575, 4.706, 20.722], [3.071, 8.199, 22.308], [7.906, 8.184, 17.308], [8.278, 10.142, 18.625], [9.579, 8.198, 20.724], [2.711, 4.829, 16.918], [3.068, 1.199, 22.305], [6.846, 1.201, 20.92], [1.548, 6.448, 17.47], [0.485, 9.949, 21.203], [5.736, 6.45, 21.207], [4.046, 8.27, 18.522], [9.356, 8.255, 18.632], [9.572, 1.205, 20.72], [1.601, 4.701, 20.918], [9.612, 9.953, 22.671], [9.61, 2.953, 22.673], [7.72, 4.539, 17.65], [9.614, 6.45, 22.679], [4.682, 5.834, 13.976], [6.694, 1.73, 14.848], [1.39, 9.733, 17.062], [9.419, 4.821, 18.637], [6.85, 4.702, 20.917], [0.05, 3.063, 19.044], [0.3, 9.838, 19.007], [5.354, 4.807, 16.705], [4.322, 1.2, 20.723], [7.173, 6.45, 22.736], [4.363, 9.951, 22.681], [2.667, 8.076, 16.955], [6.877, 2.942, 16.599], [8.317, 1.201, 22.305], [5.476, 9.922, 19.082], [4.363, 6.448, 22.676], [8.322, 8.2, 22.307], [1.606, 8.2, 20.917], [3.068, 4.698, 22.307], [7.169, 2.952, 22.734], [6.853, 8.199, 20.919], [5.732, 2.952, 21.207], [7.172, 9.949, 22.733], [9.661, 1.156, 18.611], [7.257, 9.699, 15.295], [5.734, 9.949, 21.208], [5.713, 1.224, 17.169], [0.771, 1.238, 17.431], [0.483, 2.951, 21.204], [7.71, 4.057, 15.069], [8.32, 4.701, 22.306], [1.597, 1.2, 20.916], [1.453, 3.139, 17.089], [0.485, 6.451, 21.207], [5.453, 3.06, 19.049], [6.846, 6.453, 17.467], [4.328, 8.206, 20.726], [4.359, 2.95, 22.675], [5.254, 6.582, 11.6], [3.93, 10.493, 15.316], [0.657, 10.371, 15.317], [3.055, 10.17, 18.29], [7.599, 5.535, 14.627], [3.001, 2.786, 18.341], [6.992, 8.198, 14.815], [5.4, 1.499, 12.201], [4.866, 3.515, 14.366], [5.456, 8.188, 17.14], [7.357, 0.406, 14.345], [4.397, 4.435, 12.991], [4.832, 4.845, 15.189], [4.101, 1.385, 14.135], [1.934, 2.271, 15.296], [8.423, 2.007, 17.333], [10.285, 2.835, 12.591], [7.175, 3.15, 13.152]]}, "structure_after_r2SCAN": {"cell_angstrom": [10.5, 10.5, 28.0], "elements": "O Si O Si O O O Si Si Si Si O O O O O O O Si O O O O O O O O Si Si O O O Si Si Si Si O O O O O Si O Si Si O O Si O O O Si Si Si O O Si O O O O O O O O O O Si Si O O Si O O O O Hf O Hf O Hf O O O O O O O Hf O O O O Hf O Hf Hf Hf Hf Hf O O O O O O O O Hf Hf O O O O O O O O Hf Hf O O Hf O Hf O O Hf O Hf O Hf O O Hf O Hf O Hf Hf O Hf O O O O O O Be O Be O O O Be Be Be Ce O O Be Ce", "tags": "111000110111011110001100110111010010110011110001111000000001000001000001122112111111121221121221221122221211112111222112122222222112112122121122111111111111111111", "positions_angstrom": [[7.146, 5.77, 13.081], [1.042, 1.471, 14.472], [6.291, 2.455, 9.887], [8.991, 2.382, 6.367], [5.299, 9.043, 7.266], [9.316, 6.219, 5.281], [1.967, 0.759, 13.222], [8.784, 0.477, 11.497], [4.609, 7.704, 7.849], [1.931, 4.257, 11.414], [5.119, 2.447, 11.044], [2.071, 0.169, 10.558], [9.418, 9.768, 7.628], [10.325, 0.842, 11.713], [6.916, 5.685, 9.718], [3.155, 4.401, 12.38], [4.341, 5.166, 9.54], [3.86, 3.095, 8.154], [1.38, 1.75, 6.726], [6.755, 5.609, 5.273], [9.452, 6.984, 11.936], [4.903, 7.652, 9.413], [10.026, 8.776, 5.28], [5.055, 3.831, 6.014], [5.49, 3.83, 11.881], [8.484, 1.137, 10.065], [8.08, 2.36, 7.72], [5.422, 6.241, 10.072], [9.93, 5.519, 11.412], [1.009, 5.599, 11.609], [10.437, 7.407, 7.478], [7.941, 1.126, 12.696], [5.292, 5.45, 5.947], [2.692, 6.386, 6.298], [2.81, 1.096, 9.454], [8.342, 5.941, 8.906], [6.103, 8.228, 13.568], [9.519, 5.384, 9.841], [0.071, 2.704, 6.639], [8.96, 0.892, 5.662], [2.016, 4.182, 9.776], [1.227, 0.087, 11.911], [1.1, 2.979, 11.837], [9.968, 8.428, 11.438], [9.948, 10.167, 6.13], [8.339, 5.241, 7.466], [8.464, 3.611, 5.448], [7.383, 1.616, 8.998], [8.65, 9.371, 11.592], [0.764, 9.039, 12.22], [7.702, 7.072, 15.244], [4.161, 2.634, 6.632], [5.199, 0.071, 7.781], [8.218, 5.172, 5.847], [0.951, 0.298, 6.127], [2.693, 2.35, 5.96], [10.4, 7.28, 5.847], [2.547, 5.174, 7.391], [3.906, 0.121, 8.759], [10.391, 8.518, 9.864], [8.208, 7.57, 8.747], [5.4, 6.366, 7.314], [3.919, 6.022, 5.263], [6.625, 0.3, 8.488], [1.715, 1.569, 8.289], [3.655, 2.152, 10.412], [4.995, 1.237, 6.655], [9.597, 8.398, 8.478], [3.162, 4.442, 8.718], [3.12, 7.67, 7.192], [1.366, 6.71, 5.446], [5.798, 6.745, 13.096], [8.969, 6.857, 18.761], [2.617, 10.269, 22.529], [2.618, 6.771, 22.534], [10.238, 2.271, 14.001], [4.862, 4.962, 18.334], [2.616, 3.268, 22.53], [7.417, 10.148, 17.148], [0.985, 6.753, 18.876], [4.908, 1.486, 18.433], [3.652, 6.661, 18.638], [0.918, 8.359, 16.886], [6.16, 6.671, 18.834], [0.879, 5.134, 16.847], [5.022, 5.021, 20.52], [9.352, 4.221, 12.252], [10.272, 5.026, 20.519], [3.768, 8.519, 22.105], [8.634, 8.509, 17.02], [8.977, 10.418, 18.463], [10.276, 8.518, 20.52], [3.442, 5.142, 16.474], [3.764, 1.519, 22.102], [7.543, 1.521, 20.717], [2.235, 6.782, 17.21], [1.182, 10.269, 21.0], [6.433, 6.77, 21.004], [4.732, 8.532, 18.378], [10.07, 8.577, 18.392], [10.269, 1.525, 20.517], [2.297, 5.021, 20.715], [10.308, 10.273, 22.468], [10.306, 3.273, 22.47], [8.401, 4.864, 17.454], [10.31, 6.77, 22.476], [4.757, 5.896, 14.043], [7.014, 2.068, 14.749], [2.146, 10.1, 16.909], [10.099, 5.173, 18.442], [7.547, 5.022, 20.714], [0.681, 3.4, 18.825], [0.97, 10.156, 18.822], [5.948, 5.024, 16.603], [5.018, 1.52, 20.52], [7.869, 6.77, 22.533], [5.059, 10.272, 22.478], [3.405, 8.392, 16.807], [7.399, 3.253, 16.555], [9.014, 1.521, 22.102], [6.186, 10.238, 18.892], [5.059, 6.768, 22.473], [9.018, 8.52, 22.104], [2.302, 8.52, 20.714], [3.765, 5.018, 22.104], [7.866, 3.272, 22.531], [7.549, 8.519, 20.716], [6.429, 3.272, 21.004], [7.868, 10.269, 22.53], [10.334, 1.46, 18.406], [7.51, 9.979, 15.037], [6.43, 10.269, 21.005], [6.263, 1.462, 16.99], [1.577, 1.592, 17.41], [1.179, 3.271, 21.001], [8.05, 4.36, 14.923], [9.016, 5.021, 22.103], [2.293, 1.52, 20.713], [2.08, 3.466, 16.894], [1.181, 6.772, 21.004], [6.174, 3.336, 18.828], [7.523, 6.796, 17.271], [5.024, 8.526, 20.523], [5.056, 3.27, 22.472], [5.212, 6.606, 11.612], [3.735, 10.999, 15.846], [0.831, 10.717, 15.454], [3.688, 10.36, 18.424], [7.829, 5.814, 14.453], [3.691, 3.169, 18.125], [7.136, 8.466, 14.647], [5.258, 1.381, 12.278], [4.782, 3.588, 14.523], [6.15, 8.517, 16.989], [7.59, 0.737, 14.173], [4.411, 4.515, 13.144], [4.733, 5.002, 15.416], [4.268, 1.531, 14.226], [2.121, 2.608, 15.055], [8.987, 2.243, 17.169], [10.409, 3.067, 12.698], [7.336, 3.439, 13.082]]}, "run_times": ["melt and quench of 2 cells with the learned potential PET-MAD, 64 runs (162 atoms): 1,854 to 4,591 s each on 4 vCPUs (AMD EPYC, Intel Xeon).", "r²SCAN relaxation, 128 runs (162 atoms): 320 to 6,192 s each on 16 vCPUs (AMD EPYC, Intel Xeon).", "HSE06 single point, 4 runs (162 atoms): 455 to 1,738 s each on 16 vCPUs (AMD EPYC, Intel Xeon)."]}